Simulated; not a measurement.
{"formula": "LaCeRu2Sn2", "space_group": "Cm", "property": "orbital make-up of the electronic states", "method": {"name": "r²SCAN, with Löwdin's projections of the states", "program": "our DFT code", "known_error": "In our tests on 61 crystals, our DFT code and VASP agreed within 0.05 eV on a centre and 1 point on a share nine times in ten, but another choice of orbitals often changes a share by 10 to 60% of itself, and typically moves a centre by 0.1 eV, or by 0.3 for an early metal's d and 0.7 for a metal's p."}, "notes": ["Our DFT code projects the states on free atoms' orbitals, made orthogonal by Löwdin's method, and our own script averages over energy, so counts and shares are approximate.", "A shell's centre is the mean energy of the middle 80% of its filled states, over all its element's atoms, and its marks are the means around their 10% and 90% points. Its count includes its share of the bonds, so a formally empty shell has one too.", "Energies are from the Fermi level, and states are counted down to −12 eV, or −17 for La 5d, Ce 5d, Sn 5s and Sn 5p. A shell may have gaps between its marks, so its centre is a mean and needn't be a level. Weight in a distant band can pull a mark far out, and the centre too.", "Densities of states are of both spins, and are converged to about 5%, except beside narrow peaks and in dips. Those at the Fermi level are averaged over about 0.1 eV, so beside a steep edge they take in its tail.", "The rest of the states lies in shells that aren't named, such as most elements' outer s, or in no orbital, as between the atoms. Most metals' empty p shells aren't projected on, so their neighbours' counts and shares take in part of that weight.", "The d shells of La and Ce are wide enough to take in part of the neighbours' states, so their weight in the filled states and at the Fermi level can be too high.", "The f shell of La is empty in the free atom, so its count is mixed in from other states, and its weight in the filled states and at the Fermi level depends much on the projection.", "These states are calculated without spin–orbit coupling, which would split Ce 4f and Sn 5p.", "The remaining notes are on the crystal's structure and ground state.", "r²SCAN leaves the 4f electron of trivalent Ce at the Fermi level, which can make an insulator a metal. A partly filled 4f shell has several states in r²SCAN, and a calculation can end in one that is up to 0.1 eV per atom above the lowest."], "values": {"filled_shells": {"La 5d": {"electrons_per_atom": 2.2, "centre_eV": -2.46, "lower_mark_eV": -5.7, "upper_mark_eV": -0.8}, "La 4f": {"electrons_per_atom": 0.3, "centre_eV": -1.62, "lower_mark_eV": -3.2, "upper_mark_eV": -0.5}, "Ce 5d": {"electrons_per_atom": 2.4, "centre_eV": -2.62, "lower_mark_eV": -5.7, "upper_mark_eV": -0.7}, "Ce 4f": {"electrons_per_atom": 1.1, "centre_eV": -1.52, "lower_mark_eV": -3.2, "upper_mark_eV": -0.2}, "Ru 4d": {"electrons_per_atom": 7.4, "centre_eV": -2.37, "lower_mark_eV": -3.8, "upper_mark_eV": -0.9}, "Sn 5s": {"electrons_per_atom": 1.3, "centre_eV": -7.78, "lower_mark_eV": -8.9, "upper_mark_eV": -4.1}, "Sn 5p": {"electrons_per_atom": 2.7, "centre_eV": -2.74, "lower_mark_eV": -5.1, "upper_mark_eV": -0.7}}, "states_at_the_fermi_level_per_eV_per_atom": 0.47, "mean_states_per_eV_per_atom_in_ranges_from_the_fermi_level": {"−1.5 to 0 eV": 0.76, "−0.3 to 0 eV": 0.47, "0 to 0.3 eV": 0.48, "0 to 1.5 eV": 1.86}, "shares_at_the_fermi_level_percent": {"Ru 4d": 29, "Ce 4f": 23, "Sn 5p": 17, "Ce 5d": 10, "La 5d": 7, "Sn 5s": 3, "La 4f": 2, "the rest": 9}, "states_at_the_fermi_level_per_eV_per_atom_of_its_element": {"La 5d": 0.2, "La 4f": 0.05, "Ce 5d": 0.29, "Ce 4f": 0.65, "Ru 4d": 0.41, "Sn 5s": 0.035, "Sn 5p": 0.24}}, "structure": {"cell": {"a": 11.912, "b": 4.802, "c": 5.104, "beta": 104.23}, "sites": [["La", "2a", 0, 0, 0], ["Ce", "2a", 0.2687, 0, 0.6677], ["Ru", "2a", 0.3123, 0, 0.1185], ["Ru", "2a", 0.9328, 0, 0.4555], ["Sn", "2a", 0.5369, 0, 0.5142], ["Sn", "2a", 0.7121, 0, 0.1551]], "relaxed_in": "r²SCAN", "starting_structure": "a calculated one from the Materials Project"}, "ground_state": {"method": "r²SCAN", "program": "our DFT code", "energy_above_hull_meV_per_atom": 0, "magnetic_order": "none"}, "notes_on_the_results": {"notes": ["Within 1.5 eV of the Fermi level the density of states, per eV and atom and averaged over about 0.1 eV, is highest (3.66) at +0.65 eV. It stays above half of that from +0.33 to +0.97 eV. Within 1.5 eV of the Fermi level it is lowest (0.40) at −0.30 eV."]}, "run_times": {"this_property": ["Our DFT code, r²SCAN single point with density of states (6 atoms, 448 k-points, 2,925-point k-mesh for the density of states): 2.4 min on 16 vCPUs (Intel Xeon)."]}}